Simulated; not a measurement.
{"property": "capture of carriers at a defect's level", "host": "β-Si₃N₄", "formula": "Si3N4", "space_group": "P6_3/m", "defect": "As on a site of Si", "symbol": "As_Si", "level": "(0/-1)", "method": "Every value is calculated by DFT, and not measured, in our plane-wave PAW DFT code. Each is under its method's name: the screened hybrid HSE06; DD-r²SCAN, which is r²SCAN with a share of 1/ε∞ = 0.248 of unscreened exact exchange; the middle-range hybrid HISS; or plain r²SCAN, whose gap is too narrow. The cell has 168 sites, on r²SCAN's lattice, with one mean-value k-point and smooth cutoffs centred on 480 eV (HSE06 and HISS) and 510 eV (DD-r²SCAN and r²SCAN). Each charge's start came from a search of many sites, shapes and spins in r²SCAN and HSE06. HSE06 relaxed those starts. To find two states that a downhill path joins, one charge's structure is then given the other charge and relaxed. Each method relaxed both states at those spins, and followed each along the line through the minima, with closed shells kept unpolarised. Lower electronic states were searched for at both minima's structures, and not at the other points. The points take a looser SCF tolerance than the default, which moved a test's energy by under 0.2 meV. Where the carrier leaves its orbital on the defect, the difference of the two curves is extended as a straight line. Levels have Kumagai and Oba's correction (Phys. Rev. B 89, 195205), and count from that method's own band edges. The ions beyond the cell are added, as a second vibration that a point charge displaces, to the relaxation energies, Huang–Rhys factors, light, barriers and cross-sections. Cross-sections follow Alkauskas, Yan and Van de Walle (Phys. Rev. B 90, 075202), on each method's anharmonic curves. All take HSE06's electron–phonon coupling with the bands within 26 meV of the edge, uncorrected for the cell's charge, and a point charge's Sommerfeld factor at HSE06's harmonic mean mass. That analysis is by our own code. There is no spin–orbit coupling, dispersion term, vibrational entropy or narrowing of the gap by vibrations.", "lab_check": {"result": "This kind missed most of the marks that were set before it was compared with measurements. Only its levels passed. The figures are HSE06's, mostly for Si, Ge and GaN, and no gate oxide or silicon nitride was checked.", "levels": "Passed in HSE06 and DD-r²SCAN, and missed in the other two. 55 of 57 were found, and missed by 0.13 eV on average (10% of the gap), and by up to 0.67. DD-r²SCAN's missed by 0.13, HISS's by 0.18 and r²SCAN's by 0.28. Differences within a host missed by 0.14 eV, which is 90% of their mean size, though those over 0.2 eV had the right sign in 93% of pairs. The only three in oxides (Ga₂O₃ and ZnO) were all about 0.4 eV too shallow (34 to 71% of their depth). HSE06's gaps of GaN and AlN are 8% too narrow, and the other hybrids' 5 to 16% too wide. Oxides' gaps may be further off.", "relaxation_energies": "Missed. 20 were too large by 0.17 eV on average (53% of the measured mean), as an offset and not a factor, and the other hybrids' were larger still. In GaN about 0.07 eV of that comes from how the measured ones are defined. Changes within a host were good to 28%, and those over 0.1 eV had the right sign in 96% of pairs. Ten phonon energies were 37% too low, largely as they leave out the ions beyond the cell.", "light": "Missed. All 16 energies were too low, by 0.45 eV on average (17%; DD-r²SCAN's missed by 12% and HISS's by 11%) and by up to 1.3 in ZnO, though changes over 0.2 eV within a host all had the right sign. Ten widths in GaN were within 11% on average, but their order was unreliable.", "cross_sections": "Missed badly. 30 of 44 got a value. The 16 that release under three times their relaxation energy were off by a median factor of 10, and by up to 10⁵. The other 14 were off by a median factor of about 6,000, and by up to 10¹⁰ or more, nearly all too low, as were all 7 at attractive centres.", "barriers": "Missed. The cross-sections' own had a value for only 11, which missed by 0.02 eV on average, or as much as their size. Of the 16 classical barriers on the curves, 8 were under 0.1 eV, and the rest were 0.12 to 2.3 eV. So a high barrier or a small cross-section here doesn't show that the real capture is slow."}, "known_error": "A random sample, of 69 levels of 25 defects, was repeated in HSE06 in a cell about twice as large, at one k-point. In gaps over 2 eV the levels moved by 0.3% of the gap on average, the relaxation energies by 1.5% of their mean and the barriers by 5% of theirs. In narrower gaps those were 1.3%, 7% and 27%, the last mostly in a few cases. Cross-sections typically moved under twofold, but at worst by over 10⁵ (in Ge). By the later, fuller set of those repeats, about one in nine distances between the minima, and one in seven Huang–Rhys factors, moved by 10% or more. Searching 26 crossings in all coordinates changed their barriers by about 20% of their mean, and lowered 5 by over 0.1 eV. In a small cell, VASP's HSE06 repeated 172 sums of the two relaxation energies to 0.3% of their mean in the wider gaps, and to 0.5% in the narrower. In one more it ended in another electronic state, and was 55% higher. A barrier that rests on an extended curve is rough. Searching 47 defects again, with three times the random moves, found a state that was over 0.1 eV lower at 5 of their 154 stable charges (3%), all in oxides.", "definitions": "Q is the mass-weighted distance along the straight line from the higher charge's minimum (x = 0) to the lower's (x = 1). A charge's relaxation energy is its energy at the other's structure above its own minimum. Its phonon energy is from the cell's curvature along Q about that minimum, and its Huang–Rhys factor counts the phonons in its relaxation. A barrier on the curves is the least classical energy at which the two states meet, with the carrier at its band's edge. Tunnelling or a crossing off the line can make a real activation energy far lower, and a repulsive centre's field adds to it. Marcus's is (released − λ)²/4λ, for the mean relaxation energy λ, where the two are within twofold. A capture is inverted if it releases more than the final charge's relaxation energy. Light's energies are vertical ones, between the level and that band's edge. They're given where they lie in the gap and both charges keep the carrier on the defect, and don't show that it glows. A width is at half height, for a Gaussian. It takes one vibration along the line for all those in the cell, and so is narrower than they would give wherever soft and stiff ones both take part. A cross-section is for direct capture by many phonons alone, into one final structure, and is the coefficient over √(3kT/m), with the density-of-states mass. It leaves out capture through excited or hydrogen-like states, other vibrations, Auger capture and light, so a real one can be far larger. The carrier is taken to be in its band, though many oxides trap holes by themselves. A host's atom between the sites, with an empty site beside it, has sometimes just swung aside by about 1 Å, with its bonds whole. A small v is a vacancy.", "notes_with_values_in_HSE06_unless_they_name_another_method": ["Some of these results are doubtful; see the notes after them."], "band_gap_eV": {"HSE06": 5.77, "DD-r²SCAN": 6.95, "HISS": 6.62, "r²SCAN": 4.99}, "level_above_valence_band_eV": {"HSE06": 1.72, "DD-r²SCAN": 2.36, "HISS": 2.27, "r²SCAN": 1.16}, "distance_between_the_minima_u½Å": {"HSE06": 1.06, "DD-r²SCAN": 1.06, "HISS": 1.06, "r²SCAN": 1.04}, "longest_move_of_an_atom_Å": {"HSE06": 0.11, "DD-r²SCAN": 0.11, "HISS": 0.11, "r²SCAN": 0.1}, "part_of_each_relaxation_energy_from_ions_beyond_the_cell_eV": 0.21, "states": [{"charge": 0, "net_spin_μB": 1, "structure_in_HSE06": "One As lies between the sites, with 3 N at 1.86 to 1.90 Å. A 4-fold site of Si is empty, 1.54 Å from the As.", "relaxation_energy_eV": {"HSE06": 0.88, "DD-r²SCAN": 0.95, "HISS": 0.99, "r²SCAN": 0.76}, "phonon_energy_meV": {"HSE06": 69, "DD-r²SCAN": 72, "HISS": 74, "r²SCAN": 67}, "Huang_Rhys_factor": {"HSE06": 11.0, "DD-r²SCAN": 12.0, "HISS": 12.0, "r²SCAN": 9.8}}, {"charge": -1, "net_spin_μB": 0, "structure_in_HSE06": "One As lies between the sites, with 3 N at 1.86 to 1.89 Å. A 4-fold site of Si is empty, 1.51 Å from the As.", "relaxation_energy_eV": {"HSE06": 0.96, "DD-r²SCAN": 1.01, "HISS": 1.04, "r²SCAN": 0.89}, "phonon_energy_meV": {"HSE06": 77, "DD-r²SCAN": 81, "HISS": 83, "r²SCAN": 76}, "Huang_Rhys_factor": {"HSE06": 11.0, "DD-r²SCAN": 12.0, "HISS": 12.0, "r²SCAN": 11.0}}], "electron_capture": {"reaction": "As_Si(0) + e⁻ → As_Si(-1)", "centre": "neutral", "energy_released_eV": {"HSE06": 4.05, "DD-r²SCAN": 4.6, "HISS": 4.36, "r²SCAN": 3.82}, "barrier_on_the_curves_eV": {"DD-r²SCAN": "over 2.5", "HISS": "over 2.5"}, "Marcus's_barrier_eV": {"HSE06": "over 2.5", "DD-r²SCAN": "over 2.5", "HISS": "over 2.5", "r²SCAN": "over 2.5"}, "emitted_light_eV": {"HSE06": 3.09, "DD-r²SCAN": 3.58, "HISS": 3.31, "r²SCAN": 2.93}, "its_width_at_0_K_eV": {"HSE06": 0.68, "DD-r²SCAN": 0.7, "HISS": 0.71, "r²SCAN": 0.66}, "absorbed_light_that_frees_the_carrier_eV": {"HSE06": 4.92, "DD-r²SCAN": 5.55, "HISS": 5.35, "r²SCAN": 4.58}, "doubts_on_the_cross_section": "In HSE06 the capture releases over three times its relaxation energy, where one vibration gives far too little, and other routes usually take over. The coupling along the line is very weak, as it is where symmetry forbids it, so other vibrations, or a band just past the edge, may carry the capture.", "direct_multiphonon_cross_section_at_300_K_cm²": {"HSE06": "under 1e-24", "DD-r²SCAN": "under 1e-24", "HISS": "under 1e-24", "r²SCAN": "under 1e-24"}, "in_HSE06": {"coupling_eV_per_u½Å": 0.0011, "coupling_taken_at": "As_Si(-1)", "Sommerfeld_factor_at_300_K": 1.0}}, "hole_capture": {"reaction": "As_Si(-1) + h⁺ → As_Si(0)", "centre": "attractive", "energy_released_eV": {"HSE06": 1.72, "DD-r²SCAN": 2.36, "HISS": 2.27, "r²SCAN": 1.16}, "barrier_rests_on_an_extended_curve_in": "HSE06, DD-r²SCAN, HISS and r²SCAN", "barrier_on_the_curves_eV": {"r²SCAN": 0.07}, "Marcus's_barrier_eV": {"HSE06": 0.18, "DD-r²SCAN": 0.48, "HISS": 0.39, "r²SCAN": 0.04}, "emitted_light_eV": {"HSE06": 0.84, "DD-r²SCAN": 1.4, "HISS": 1.28, "r²SCAN": 0.41}, "its_width_at_0_K_eV": {"HSE06": 0.63, "DD-r²SCAN": 0.67, "HISS": 0.69}, "absorbed_light_that_frees_the_carrier_eV": {"HSE06": 2.67, "DD-r²SCAN": 3.37, "HISS": 3.31, "r²SCAN": 2.06}, "doubts_on_the_cross_section": "An attractive centre often captures much faster through its hydrogen-like states. A value over 4.2e-14 cm² passes what s-wave scattering allows at 300 K, so it only shows that the capture is very fast.", "direct_multiphonon_cross_section_at_300_K_cm²": {"HSE06": 5.1e-15, "DD-r²SCAN": 5.4e-17, "HISS": 2.6e-16, "r²SCAN": 5.1e-14}, "its_range_among_the_hybrids_in_decades": 2.0, "in_HSE06": {"coupling_eV_per_u½Å": 0.054, "coupling_taken_at": "As_Si(0)", "Sommerfeld_factor_at_300_K": 21.0, "coefficient_at_300_K_cm³_per_s": 5.9e-08, "cross_section_cm²": {"150 K": 8.7e-15, "450 K": 4.5e-15}, "its_activation_energy_near_300_K_eV": -0.01}}, "agreement_between_methods": {"the_level_lies": {"in the gap's lower half": "HSE06, DD-r²SCAN, HISS and r²SCAN"}, "the_lower_barrier_on_the_curves_is": {"the hole's": "HSE06, DD-r²SCAN, HISS and r²SCAN"}, "the_electron's_capture_is": {"inverted": "HSE06, DD-r²SCAN, HISS and r²SCAN"}, "the_hole's_capture_is": {"inverted": "HSE06, DD-r²SCAN, HISS and r²SCAN"}, "range_of_λ_among_the_hybrids_as_percent_of_its_mean": 10}, "atoms_in_HSE06": {"orbital_that_takes_the_carrier": "By Löwdin's projections at x = 0.5 and one k-point, which can make like atoms differ, it has 68% on N3 (mostly p), 6% on N5 (mostly p) and 6% on N6 (mostly p), and 3% on the half of the atoms that is furthest from the defect.", "bonds_and_near_distances_that_change_most_Å_from_0_to_-1": ["Si2–N3 1.718 → 1.621", "Si1–N3 1.717 → 1.620", "N10–Si2 1.742 → 1.781", "Si1–N9 1.738 → 1.774", "N8–Si1 1.737 → 1.774", "Si2–N7 1.735 → 1.770"], "columns": "atom | place at x = 0, in Å from the defect's middle | move to x = 1, in Å | moments at x = 0 and 1, in μB | Bader charges likewise", "nearest_atoms": ["As1 | -0.65 -0.41 0.00 | 0.02 0.01 0.00 | 0.00 0.00 | 1.54 1.54", "N1 | -0.36 0.76 -1.46 | 0.00 0.00 -0.01 | 0.00 0.00 | -2.11 -2.11", "N2 | -0.36 0.76 1.46 | 0.00 0.00 0.01 | 0.00 0.00 | -2.11 -2.11", "N3 | 2.33 1.12 0.00 | -0.01 0.00 0.00 | 0.68 0.00 | -1.68 -2.30", "N4 | 0.92 -1.41 0.00 | 0.00 -0.01 0.00 | 0.00 0.00 | -2.12 -2.12", "Si1 | 2.45 2.84 0.00 | 0.00 -0.09 0.00 | 0.05 0.00 | 3.19 3.18", "Si2 | 3.67 0.04 0.00 | -0.09 0.06 0.00 | 0.05 0.00 | 3.19 3.18", "N10 | 5.10 1.03 0.00 | 0.00 -0.01 0.00 | 0.00 0.00 | -2.40 -2.40"]}, "curves_in_HSE06": {"columns": "x | Q in u½Å | the cell's energy in eV above its own minimum, of As_Si(0) | of As_Si(-1). Brackets mark a point that the curve leaves out, as one charge's electrons are changing their state there or before it, and a dash one that wasn't obtained.", "points": ["-2.11 | -2.24 | 2.585 | 6.176", "-1.52 | -1.62 | 1.388 | 4.249", "-0.98 | -1.04 | 0.590 | 2.724", "-0.46 | -0.49 | 0.135 | 1.546", "0.00 | 0.00 | 0.000 | 0.749", "0.25 | 0.27 | 0.041 | 0.430", "0.50 | 0.53 | 0.165 | 0.195", "0.75 | 0.80 | 0.375 | 0.050", "1.00 | 1.06 | 0.670 | 0.000", "1.42 | 1.51 | (1.303) | 0.149", "1.84 | 1.96 | – | 0.614", "2.25 | 2.40 | – | 1.415", "2.67 | 2.85 | – | 2.618"]}, "host_crystal": {"primitive_cell_Å": ["0.0000 0.0000 -2.9061", "3.8027 -6.5865 0.0000", "-7.6055 0.0000 0.0000"], "supercell_matrix": [[0, 2, 1], [0, 1, -1], [-4, -1, 0]], "nearest_image_Å": 13.2, "means_over_directions_in_r²SCAN": {"optical_permittivity": 4.02, "static_permittivity": 7.75, "mean_longitudinal_optical_phonon_meV": 130}, "masses_of_one_band_and_valley_in_HSE06": {"electron": {"density_of_states": 0.71, "harmonic_mean": 0.47}, "hole": {"density_of_states": 1.0, "harmonic_mean": 0.96}}}, "notes_on_the_results": {"notes_with_values_in_HSE06_unless_they_name_another_method": ["This As_Si(0) lies 0.88 eV above the lowest that was found at that charge, and so is metastable. The level between the two charges' lowest states is at 2.60 eV from the valence band's edge.", "In As_Si(0), As has left its site.", "As_Si(0) is never the lowest charge (a negative U), by at least 0.53 eV: +1 and -1 are equal at 3.13 eV from the valence band's edge.", "In As_Si(-1), As has left its site."]}, "run_times": ["HSE06 relaxation and search for lower electronic states in our DFT code, 4 runs (168 atoms): 15 to 31 s each on one H200.", "HSE06 in our DFT code: both charges' relaxations, the points of both curves, and the searches for lower electronic states (168 atoms): 118 s on one H200.", "HSE06 relaxation of the perfect supercell, and band edges in the primitive cell, in our DFT code (168 atoms): 27 s on one H200.", "HSE06 electron–phonon couplings with the band edges in our DFT code (168 atoms): 84 s on one H200.", "DD-r²SCAN in our DFT code: both charges' relaxations, the points of both curves, and the searches for lower electronic states (168 atoms): 143 s on one H200.", "DD-r²SCAN relaxation of the perfect supercell, and band edges in the primitive cell, in our DFT code (168 atoms): 17 s on one H200.", "HISS in our DFT code: both charges' relaxations, the points of both curves, and the searches for lower electronic states (168 atoms): 164 s on one H200.", "HISS relaxation of the perfect supercell, and band edges in the primitive cell, in our DFT code (168 atoms): 37 s on one H200.", "r²SCAN in our DFT code: both charges' relaxations, the points of both curves, and the searches for lower electronic states (168 atoms): 394 s on 32 vCPUs (Intel Xeon).", "r²SCAN relaxation of the perfect supercell, and band edges in the primitive cell, in our DFT code (168 atoms): 12 s on 32 vCPUs (AMD EPYC)."]}